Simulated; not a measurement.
{"formula": "Pd5InSe", "space_group": "P4/mmm", "property": "a calculation that gave no result", "of": {"calculation": "a search for hops corrected by DFT", "settings": {"ion": "Se", "by": "interstitial", "directions": 3}}, "method": {"name": "a search for hops corrected by DFT, for the crystal as relaxed in r²SCAN", "program": "UPET 0.3.1, and the DFT code"}, "structure": {"cell": {"a": 4.048, "c": 7.064}, "sites": [["Pd", "1a", 0, 0, 0], ["Pd", "4i", 0, 0.5, 0.2788], ["In", "1c", 0.5, 0.5, 0], ["Se", "1b", 0, 0, 0.5]], "relaxed_in": "r²SCAN", "starting_structure": "a calculated one from the Materials Project"}, "ground_state": {"method": "r²SCAN", "program": "dft", "energy_above_hull_meV_per_atom": 1, "magnetic_order": "none"}, "notes_on_the_results": {"notes": ["No barrier is given for interstitial Se in all three directions, since DFT didn't settle the interstitial in 10 steps from the learned potential's structure. The search ran in the learned potential PET-MAD, in a supercell of 56 atoms that repeats every 10.7 Å, with the crystal's lattice held. The interstitial is neutral, since the crystal is a metal. As the potential relaxes it in this supercell, without DFT, the interstitial can rest in several forms. Form A is at (0.50, 0.50, 0.50), with 8 Pd at 2.61 Å, 2 In at 3.51 to 3.55 Å and 4 Se at 3.08 Å. Form B, which is 2.09 eV higher, is at (0.00, 0.50, 0.00), with 4 Pd at 2.33 to 2.40 Å and 2 In at 2.55 Å. Form C, which is 2.80 eV higher, is a pair of Se atoms 2.32 Å apart that share one Se site. In r²SCAN, form A is the lowest, and form B is 0.89 eV higher. As DFT relaxed form B, an atom moved 1.4 Å, so its energy may be another form's. Energies are counted from the interstitial's lowest form, and the potential's values, in the same supercell, are in brackets. Those values, all of the potential's other figures below and the lengths of the hops come from structures that the potential relaxed and DFT didn't. The interstitial's hop calculated in r²SCAN is one from form A to form B, of 3.95 Å along ⟨101⟩, with its saddle at 2.43 eV (2.09). DFT's steps broke off before they had settled the form that is 0.89 eV higher, so that energy is only the last step's, and is no result. The potential's own energies, on structures that it relaxed and DFT didn't, give 2.09 eV in this supercell. Taken as they stand, DFT's give a path in all three directions at 2.43 eV. That figure comes from a run that broke down, so it is no result. The potential's own figures are also in doubt, since the top of a hop that may decide the barrier changes from 1.06 to 0.68 eV between supercells of 56 and 224 atoms. Within one search, any second potential only recalculates the energies, with no atom moved, and its figures aren't given here."]}, "run_times": {"this_calculation": ["The learned potential PET-MAD, relaxations and nudged elastic bands for an interstitial's hops, then single points of the smaller cell in PET-OMat (57 atoms, at least 8 paths, minima and saddles relaxed again with 225 atoms): 71 min on 16 vCPUs (AMD EPYC).", "The learned potential PET-MAD, finite-difference Hessian to precondition DFT's steps, 3 runs (57 atoms): 48 to 64 s each on 4 vCPUs (AMD EPYC), summing to 2.9 min.", "r²SCAN single point, 15 runs (57 atoms, 75 k-points): 47 s to 2.2 min each on 16 vCPUs (AMD EPYC), summing to 26 min.", "Together these used 26 vCPU-hours."]}}